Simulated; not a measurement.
{"title": "A matched pair for the selective deposition of HfO₂: Hf(NEtMe)₄, with no inhibitor, on H-terminated Si(110) and on SiO₂", "precursor": "Hf(NEtMe)₄ [tetrakis(ethylmethylamido)hafnium]", "series": ["Selective deposition: Hf(NEtMe)₄ [tetrakis(ethylmethylamido)hafnium], with no inhibitor, on two surfaces. The first is each member in turn, and the second is amorphous SiO₂ with 4.1 OH per nm²", "Selective deposition: each precursor, with no inhibitor, on two surfaces. The first is Si(110), with one H on each top Si atom, and the second is amorphous SiO₂ with 4.1 OH per nm²"], "method": "Plane-wave PAW DFT, on periodic slabs. Learned potentials quenched any glass and proposed the poses and paths, and r²SCAN+rVV10 refined the lowest, so it gives the structures, bond lengths and charges. The other functionals' energies are single points on those structures, with hybrids only where the slab has a gap. A lower pose or path may exist, and only a few sorts of first reaction were searched.", "known_errors": "Such calculations failed our test of whether they predict a measured selectivity. A kinetic rule, which we fixed beforehand, turned their energies into a call of growth on one surface, on the other, or with no selectivity. It was right for 22 of 50 published cases (44%), where always saying “no selectivity” is right for 25. Of the 25 selective cases it got 6 and had 3 backwards, and it called 9 of the other 25 selective. Where all the functionals agreed it was right for 19 of 38. On 24 further cases it got 11, as does that same guess. This tests the slabs, the energies and that rule together, and says nothing of any one energy's accuracy. The simpler comparisons of rates that are given here weren't tested themselves, and neither they nor the methods' agreement should be read as a forecast of whether or where a film grows. Each surface is one small, ideal patch, which is taken to stay as it is. A rate is that of the most reactive site that was found, however scarce, so a face with few such sites can seem as reactive as one with many. Steps, grain boundaries, dirt, later reactions, the precursor's decomposition in the gas and the growth of nuclei are left out, so a ratio of first steps' rates isn't a film's selectivity. This method's transition states missed our check against measurements: r²SCAN+rVV10 put 18 of 19, mostly of small molecules on silicon and metals, lower against the gas than experiments do, and was off by 0.38 eV on average (76% of their mean size, or 3.7 decades in a rate at 250 °C), and rev-vdW-DF2 by 0.30 eV (59%). A second check judged r²SCAN+rVV10's mean errors by pass marks that we fixed beforehand. Its measurements are mostly of small molecules, and its desorptions mostly of weakly bound ones, near 200 K. The 55 free-energy barriers to desorption from metals were 22% off, mostly too high, which passes, but is no better than guessing one value for all (rev-vdW-DF2 was 30% off, mostly too low, and misses). Without Au and Ag r²SCAN+rVV10's error is 32%, which would miss. The 31 on bare oxides and graphite were 18% off, which passes (rev-vdW-DF2 was 29% off, and misses). The 20 prefactors of desorption were 1.5 decades off, mostly too high, which only just passes, but is no better than guessing one value for all. The 16 free-energy barriers to a first reaction on metals were 26% off, mostly too low, which misses (rev-vdW-DF2 was 26% off, mostly too low, and misses). The 14 free-energy barriers to a layer's decomposition on metals were 51% off, mostly too high, which misses, and is no better than guessing one value for all (rev-vdW-DF2 was 50% off, and misses). The worst was four times too high, in a perfect layer that left its fragments no free site, and 3 more layers gave no value. The 10 chances that a precursor reacts at a collision were 4.2 decades off, too high in 8, which misses, and is no better than guessing one value for all (rev-vdW-DF2 was 4.0 decades off, too high in 8, and misses). About half of those references are our estimates from the dose that saturates a face, whereas the calculation is for its best site. The 12 chances that H₂ or CH₄ reacts at a collision with a metal were 1.6 decades off, too high in 12, which passes (rev-vdW-DF2 was 1.0 decades off, too high in 10, and passes). The 43 full layers' densities were 27% off, which misses. On metals the outcome was right for 42 of 43 molecules that react on heating, and 18 of 27 that leave whole, which misses. Another 5 of its slowest cases hadn't ended. No rate was checked for a precursor of Mo, Ru or Hf, on a native oxide, or for any precursor on a layer. The SiO₂ slab isn't in its lowest form. The values here count from the slab as it was prepared, unless they say otherwise.", "definitions": "Energies are electronic ones, in eV, with no zero-point term. A binding energy, a top and a reaction energy count from the surface and the molecule apart, and are negative where they lie lower. A reaction's top is its highest saddle, or what stands in for one, and its products may lie higher still. Its barrier is that top above the whole molecule's bound state, as it's given. No barrier was searched between that state and the gas or a path's start, so the desorption barrier is taken as the binding's size. A reaction's values are those of the site where its path was followed, and its product may lie lower at another. A table of the fastest reaction's rates takes each method's own fastest at each temperature. A star marks what is bound to the surface, and ·H a molecule or ligand that has taken up a hydrogen.", "rates": {"about": "Rates are by transition-state theory, from each named method's energies on r²SCAN+rVV10's structures, with a value for each temperature. The spread is the range of the methods' logarithms. rev-vdW-DF2 and optB88-vdW are close kin, so their agreement shows little. Gases are ideal, with their translation, rigid rotation, symmetry number and spin. Calculated vibrations are r²SCAN+rVV10's harmonic ones, of the whole molecule and of the surface's light atoms that it engages. A small imaginary one counts as real, and any under 50 cm⁻¹ is raised to that. Estimated vibrations come from a rule of ours, which turns a gas's rigid motions into soft vibrations and is fitted to calculated ones, so their prefactors are only typical ones. On 919 calculated states, most of them outside that fit, it misses the free energy's thermal part by 12% on average (about 13-fold in a rate at 280 °C), and by far more with bulky ligands, so it's shifted to match a like calculated state where there is one. Every site is taken to cover 0.2 nm², to match the calculated one, to ignore its neighbours and to trap each molecule that strikes it while it's empty. Desorption follows from that by detailed balance. “At once” marks a constant over kT/h, about 10¹³ s⁻¹, where this theory fails and no spread is given. A reaction's rate is how fast an unreacted site is converted for good, if that were its only reaction. A product can fall back until its by-product leaves, or until a further step uses it up, which is assumed to take a second. Only the time that a site spends unreacted is counted, so a rate can exceed that step's. A reaction with no barrier, whose product lies below the bound molecule, is taken straight from the gas, with no wait as that molecule, so its rate is an upper limit. The rate includes the wait for a molecule, so it can't exceed the collisions, and methods that all reach that limit may still differ on the barrier. Tunnelling, other conformers and a weakly bound molecule's free gliding are left out, so the spread isn't the whole error. These are single steps on an ideal face, and not rates of growth.", "celsius": [150, 250, 350], "pressures_Pa": {"precursor": 10}}, "surfaces": {"H-terminated Si(110)": {"is": "Si(110), with one H on each top Si atom", "slab's_band_edges_from_the_vacuum_eV": {"r²SCAN+rVV10": {"highest_filled": -5.3, "lowest_empty": -3.23}, "HSE06-D3(BJ)": {"highest_filled": -5.52, "lowest_empty": -3.02}}}, "SiO₂": {"is": "amorphous SiO₂ with 4.1 OH per nm²", "note": "This is one patch of 1.5 nm² of one glass, whose sites differ from each other and from other patches'. It has strained small rings, and hollows about 5 Å deep.", "slab's_band_edges_from_the_vacuum_eV": {"r²SCAN+rVV10": {"highest_filled": -8.15, "lowest_empty": -1.93}, "HSE06-D3(BJ)": {"highest_filled": -9.09, "lowest_empty": -1.75}}}}, "precursor_on_the_clean_surfaces": {"H-terminated Si(110)": {"cell": "1.25 nm², 84 atoms before the gas, 2×2 k-points and 510 eV", "doubts": ["Some of these results are doubtful; see the notes after them."], "whole_molecule": {"held_by": "no bond or hydrogen bond, going by distances", "shortest_distances_Å": {"its H to the face's H": 2.08}, "binding_energy_eV": {"r²SCAN+rVV10": -0.72, "rev-vdW-DF2": -0.73, "optB88-vdW": -1.04, "HSE06-D3(BJ)": -0.89, "ωB97M-V": -0.86, "spread": "0.32 eV (44%)"}, "vibrations": "calculated", "desorption": {"log10_prefactor_per_second_at_250_C": 18.9, "log10_rate_constant_per_second": {"r²SCAN+rVV10": [11.5, 13.0, "at once"], "rev-vdW-DF2": [11.4, 12.8, "at once"], "optB88-vdW": [7.7, 9.9, 11.3], "HSE06-D3(BJ)": [9.4, 11.3, 12.5], "ωB97M-V": [9.8, 11.6, 12.7], "spread": [3.8, 3.1, null]}}}, "fastest_reaction_by_r²SCAN+rVV10_at_250_C": {"equation": "Si–H* + Hf(NEtMe)₄ → Si–Hf(NEtMe)₃* + HNEtMe", "doubts": ["Some of these results are doubtful; see the notes after them."], "sort": "exchange of its NEtMe with the face's Si–H", "lengths_at_its_top_Å": {"Si–H, parting": 1.82, "H–N, forming": 1.36, "Hf–Si, forming": 4.52}, "barrier_eV": {"r²SCAN+rVV10": 0.72, "rev-vdW-DF2": 0.72, "optB88-vdW": 0.78, "HSE06-D3(BJ)": 0.7, "ωB97M-V": 0.95, "spread": "0.25 eV (35%)"}, "top_eV": {"r²SCAN+rVV10": 0.0, "rev-vdW-DF2": -0.01, "optB88-vdW": -0.26, "HSE06-D3(BJ)": -0.19, "ωB97M-V": 0.09, "spread": "0.35 eV"}, "reaction_energy_with_the_by_product_in_the_gas_eV": {"r²SCAN+rVV10": -0.05, "rev-vdW-DF2": -0.1, "optB88-vdW": -0.27, "HSE06-D3(BJ)": -0.38, "ωB97M-V": -0.18, "spread": "0.33 eV"}, "vibrations": "calculated", "log10_prefactor_per_second_at_250_C": 12.3, "notes_on_the_results": {"doubts": ["Its saddle is that of one stage of the reaction, and wasn't joined to the reactants and the product, so a higher one may lie on the way.", "On its path the molecule comes near its periodic image, so the values include that contact."]}}, "log10_rate_of_the_fastest_reaction_per_site_per_second": {"r²SCAN+rVV10": [-3.7, -3.6, -3.4], "rev-vdW-DF2": [-3.5, -3.4, -3.3], "optB88-vdW": [-0.6, -1.0, -1.3], "HSE06-D3(BJ)": [-1.4, -1.7, -1.8], "ωB97M-V": [-4.7, -4.3, -4.1], "spread": [4.1, 3.3, 2.8]}, "other_reactions": [{"equation": "Si–H* + Hf(NEtMe)₄ → Si–NEtMe* + HfH(NEtMe)₃", "doubts": ["Some of these results are doubtful; see the notes after them."], "r²SCAN+rVV10": {"top_eV": 0.7, "reaction_energy_with_the_by_product_in_the_gas_eV": 0.67}, "notes_on_the_results": {"doubts": ["Its top is a constrained structure, and no saddle."]}}], "notes_on_the_results": {"doubts": ["The bound molecule comes within 2.7 Å of its periodic image, so its energy includes that contact."]}}, "SiO₂": {"cell": "1.45 nm², 101 atoms before the gas, 1×1 k-points and 540 eV", "whole_molecule": {"held_by": "1 bond between its N and the face's Si, 1 bond between its Hf and the face's O and 1 hydrogen bond between its N and the face's H", "shortest_distances_Å": {"its N to the face's Si": 1.88, "its Hf to the face's O": 2.26, "its N to the face's H": 1.71}, "its_most_stretched_bond": "Hf–N, by 10%", "bader_charge_of_the_bound_molecule_e": 0.15, "binding_energy_eV": {"r²SCAN+rVV10": -1.71, "rev-vdW-DF2": -1.52, "optB88-vdW": -1.96, "HSE06-D3(BJ)": -1.72, "ωB97M-V": -1.78, "spread": "0.44 eV (26%)"}, "vibrations": "calculated", "desorption": {"log10_prefactor_per_second_at_250_C": 22.7, "log10_rate_constant_per_second": {"r²SCAN+rVV10": [4.2, 7.7, 10.1], "rev-vdW-DF2": [6.4, 9.5, 11.6], "optB88-vdW": [1.2, 5.3, 8.1], "HSE06-D3(BJ)": [4.0, 7.6, 10.0], "ωB97M-V": [3.2, 7.0, 9.5], "spread": [5.2, 4.2, 3.5]}}}, "fastest_reaction_by_r²SCAN+rVV10_at_250_C": {"equation": "O–H* + Hf(NEtMe)₄ → O–Hf(NEtMe)₃* + HNEtMe, with further changes of bonds", "doubts": ["Some of these results are doubtful; see the notes after them."], "sort": "exchange of its NEtMe with the face's O–H", "reaction_energy_with_the_by_product_in_the_gas_eV": {"r²SCAN+rVV10": -2.05, "rev-vdW-DF2": -2.0, "optB88-vdW": -2.23, "HSE06-D3(BJ)": -2.17, "ωB97M-V": -2.01, "spread": "0.23 eV (11%)"}, "desorption_barrier_of_the_by_product_eV": {"r²SCAN+rVV10": 1.4, "rev-vdW-DF2": 1.27, "optB88-vdW": 1.49, "HSE06-D3(BJ)": 1.35, "ωB97M-V": 1.51, "spread": "0.24 eV (17%)"}, "vibrations": "calculated", "notes_on_the_results": {"doubts": ["No barrier was found on the path to its product, so its rate is an upper limit.", "Bonds other than its own changed too, and the energies include that."]}}, "log10_rate_of_the_fastest_reaction_per_site_per_second": {"r²SCAN+rVV10": [4.1, 4.1, 4.0], "rev-vdW-DF2": [4.1, 4.1, 4.0], "optB88-vdW": [4.1, 4.1, 4.0], "HSE06-D3(BJ)": [4.1, 4.1, 4.0], "ωB97M-V": [4.1, 4.1, 4.0], "spread": [0.0, 0.0, 0.0]}}}, "comparison": {"about": "These are calculated steps on ideal slabs, and no forecast of whether or where a film grows, even where the methods agree. A rule that we built on such steps called 22 of 50 published cases of selective deposition rightly (44%), where always saying “no selectivity” gets 25. What follows comes from the same states as the rates above. The precursor's uptake is how often an empty site gains it for at least a second. Where the bound molecule stays that long, every collision is assumed to count, less any that a calculated saddle before that state turns back. Otherwise it's the collisions times the chance of its likeliest reaction that leaves its central atom there. It has a range where a product can fall back or carry that atom off, or where the whole molecule, if it ignored its neighbours, would fill most sites but leaves within a second, as the further step that uses that state up takes a second or no time. Where r²SCAN+rVV10 has a by-product leave within that second, its calculated exit is the further step, and gives no range.", "log10_of_the_precursor's_uptake_on_H-terminated Si(110)_over_that_on_SiO₂": {"r²SCAN+rVV10": [-7.8, -7.6, -7.4], "rev-vdW-DF2": [-7.6, -7.4, -7.3], "optB88-vdW": [-4.7, -5.1, -5.3], "HSE06-D3(BJ)": [-5.5, -5.7, -5.8], "ωB97M-V": [-8.8, -8.4, -8.1], "spread": [4.1, 3.3, 2.8]}, "at_250_C": "By r²SCAN+rVV10, on H-terminated Si(110) the precursor is taken up by reacting (Si–H* + Hf(NEtMe)₄ → Si–Hf(NEtMe)₃* + HNEtMe), at about 10^-4 s⁻¹. On H-terminated Si(110) part of that reaction's way has no calculated top, so the rate may be too high. On SiO₂ the precursor is taken up by reacting (O–H* + Hf(NEtMe)₄ → O–Hf(NEtMe)₃* + HNEtMe, with further changes of bonds), at about 10^4 s⁻¹. On SiO₂ DFT didn't search for a barrier on the way to that path's start, so the rate may be too high. Its calculated uptake is at least tenfold faster on SiO₂ by all 5 methods."}, "run_times": {"about": "Measured hours of all the calculations that this pair draws on, most of which other records share. A card is a GPU.", "programs": ["dft", "dft", "PET-MAD-S 1.6.0", "dft-python", "simple-dftd3 1.7"], "r²SCAN+rVV10": {"core_hours": 482.52}, "rev-vdW-DF2": {"core_hours": 6.93}, "optB88-vdW": {"core_hours": 5.68}, "HSE06-D3(BJ)": {"core_hours": 23.41, "card_hours": 0.02}, "ωB97M-V": {"core_hours": 94.14, "card_hours": 0.04}, "searches, and other runs": {"core_hours": 222.06, "card_hours": 0.14}}}